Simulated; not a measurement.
{"formula": "YAgBi2S5", "space_group": "Cmc2_1", "property": "refractive index and optical absorption", "method": {"name": "r²SCAN+rVV10 by independent particles, moved to HSE06's gap, without excitons, local fields, phonons or spin–orbit coupling", "program": "dft", "known_error": "In our tests on 54 crystals with direct gaps over 1.2 eV, it missed the refractive index measured below the gap by 3% on average, while Abbe numbers were about a quarter too high, and absorption near the edge was often only half the measured."}, "notes": ["Local fields would lower the index and the absorption most for light polarised perpendicular to its layers. In our tests on four layered semiconductors, that index less the one within the layers was 0.2 to 0.6 too high, so a large birefringence may be half the real one, and a small one many times too small or of the wrong sign. If p, d or f levels of Bi form a band edge, spin–orbit coupling mixes them, which can brighten a weak or forbidden transition, though not one that parity forbids, and can shrink the spread between polarisations.", "The onsets share the error of HSE06's gap. In our tests on 56 compounds of Tl, Pb or Bi, HSE06 without spin–orbit coupling missed the measured gap by 0.5 eV on average, and was usually too wide.", "The remaining notes are on the crystal's structure and ground state.", "The ground state's two gaps alone don't show whether spin–orbit coupling has inverted the bands.", "r²SCAN+rVV10 puts Cu's and Ag's filled d levels too high, so such a compound's gap is typically 0.6 to 1.1 eV too narrow, and can close.", "With spin–orbit coupling a gap in r²SCAN+rVV10 is usually too narrow, unless the bands are inverted, so it needn't be nearer the real one than the gap without."], "caution": "Some of these results are doubtful; see the notes after them.", "values": {"refractive_index_at_long_wavelengths": 2.91, "electronic_permittivity": 8.47, "refractive_index_at_589_nm": 3.29, "refractive_index_at_589_nm_by_polarisation": {"along a": 3.37, "along b": 3.29, "along c": 3.22}, "birefringence_at_long_wavelengths": 0.145, "birefringence_at_589_nm": 0.152, "abbe_number": null, "onset_of_direct_absorption_at_1_per_μm_eV": 2.01, "onset_above_band_gap_eV": 0.51, "onset_of_direct_absorption_at_10_per_μm_eV": 2.89, "direct_absorption_at_589_nm_per_μm": 1.5, "efficiency_of_an_ideal_solar_cell_0.5_μm_thick_by_direct_absorption_percent": 15.0}, "structure": {"cell": {"a": 4.001, "b": 17.246, "c": 12.739}, "sites": [["Ag", "4a", 0, 0.0488, 0], ["Y", "4a", 0, 0.2949, 0.4636], ["Bi", "4a", 0, 0.3635, 0.7813], ["Bi", "4a", 0, 0.3932, 0.1983], ["S", "4a", 0, -0.0064, 0.1751], ["S", "4a", 0, 0.1368, 0.4231], ["S", "4a", 0, 0.1953, 0.1046], ["S", "4a", 0, 0.2141, 0.8092], ["S", "4a", 0, 0.4433, 0.3885]], "relaxed_in": "r²SCAN+rVV10", "starting_structure": "a calculated one from the Alexandria database"}, "ground_state": {"method": "r²SCAN+rVV10", "program": "dft", "energy_above_hull_meV_per_atom": 62, "magnetic_order": "none"}, "notes_on_the_results": {"notes": ["Every transition is moved up by 0.53 eV, which makes the least direct gap 1.50 eV, as in HSE06. That is also its band gap.", "The transition across r²SCAN+rVV10's least direct gap, at Γ, is forbidden or nearly so: its Kane energy 2|p|²/m is under 0.01 eV. The first transition at that point whose mean Kane energy is 1 eV or more lies 1.22 eV higher.", "Direct absorption that is under 1 per μm, but can still matter in a thick piece, begins at the least direct gap of 1.50 eV.", "Some polarisation reaches 1 per μm at 1.96 eV, and at 2.23 eV all of them do, a spread of 0.27 eV. By axis, it is first reached at 1.96 eV along a, 2.19 eV along b and 2.23 eV along c.", "Up to 9 eV, the mean ε₂, smoothed by 0.1 eV, has a peak of 15 at 4.4 eV.", "Light of 589 nm lies above the direct gap, so the index there is the real part of a complex one, which we haven't tested and which can change fast with the wavelength. The mean index rises by 0.3427 from 656 to 486 nm, for an Abbe number of 6.7, which doesn't count, since the crystal absorbs at or near those wavelengths.", "Sunlight (AM1.5G) offers 28.8 mA/cm² above the band gap of 1.50 eV, of which a film 500 nm thick on a mirror, with no reflection at its front, absorbs 13.7. With only the radiative loss of a perfect absorber with that gap, a film's efficiency would be 15.0%.", "Spin–orbit coupling, which is left out, narrows the least direct gap by 0.33 eV, and may move the onsets by as much. The absorption at 589 nm could then be much stronger. A solar cell's efficiency could be far from this one.", "The remaining notes are on the crystal's structure and ground state.", "The crystal's relaxation moved far from the starting structure."]}, "run_times": {"this_property": ["HSE06 single point with band energies (18 atoms, 60 k-points, bands at 2 k-points): 46 s on 32 vCPUs (AMD EPYC).", "r²SCAN+rVV10 single point with independent-particle optics (18 atoms, 80 k-points, 181 bands, k·p interpolation between the k-points): 45 s on 16 vCPUs (AMD EPYC).", "r²SCAN+rVV10 single point with independent-particle optics (18 atoms, 80 k-points, 1 k-point for the optics, 37 empty bands): 29 s on 16 vCPUs (AMD EPYC).", "Together these used 44 vCPU-minutes."]}}